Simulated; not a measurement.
{"formula": "Sc5Si2Te", "space_group": "I4/mcm", "property": "orbital make-up of the electronic states", "method": {"name": "r²SCAN, with Löwdin's projections of the states", "program": "our DFT code", "known_error": "In our tests on 61 crystals, our DFT code and VASP agreed within 0.05 eV on a centre and 1 point on a share nine times in ten, but another choice of orbitals often changes a share by 10 to 60% of itself, and typically moves a centre by 0.1 eV, or by 0.3 for an early metal's d and 0.7 for a metal's p."}, "notes": ["Our DFT code projects the states on free atoms' orbitals, made orthogonal by Löwdin's method, and our own script averages over energy, so counts and shares are approximate.", "A shell's centre is the mean energy of the middle 80% of its filled states, over all its element's atoms, and its marks are the means around their 10% and 90% points. Its count includes its share of the bonds, so a formally empty shell has one too.", "Energies are from the Fermi level, and states are counted down to −17 eV. A shell may have gaps between its marks, so its centre is a mean and needn't be a level. Weight in a distant band can pull a mark far out, and the centre too.", "Densities of states are of both spins, and are converged to about 5%, except beside narrow peaks and in dips. Those at the Fermi level are averaged over about 0.1 eV, so beside a steep edge they take in its tail.", "The rest of the states lies in shells that aren't named, such as most elements' outer s, or in no orbital, as between the atoms. Most metals' empty p shells aren't projected on, so their neighbours' counts and shares take in part of that weight.", "The d shell of Sc is wide enough to take in part of the neighbours' states, so its weight in the filled states and at the Fermi level can be too high.", "These states are calculated without spin–orbit coupling, which would split Te 5p.", "The remaining notes are on the crystal's structure and ground state.", "r²SCAN can give a metal moments that are too large, or that the real one lacks, and can choose the wrong order."], "structure": {"cell": {"a": 7.129, "c": 13.013}, "sites": [["Sc", "4c", 0, 0, 0], ["Sc", "16l", 0.1642, 0.6642, 0.1405], ["Si", "8h", 0.3683, 0.8683, 0], ["Te", "4a", 0, 0, 0.25]], "relaxed_in": "r²SCAN", "starting_structure": "a calculated one from the Alexandria database"}, "values": {"filled_shells": {"Sc 3d": {"electrons_per_atom": 2.0, "centre_eV": -1.62, "lower_mark_eV": -5.6, "upper_mark_eV": -0.2}, "Si 3p": {"electrons_per_atom": 3.3, "centre_eV": -2.67, "lower_mark_eV": -5.0, "upper_mark_eV": -1.3}, "Te 5s": {"electrons_per_atom": 1.7, "centre_eV": -13.02, "lower_mark_eV": -13.1, "upper_mark_eV": -12.0}, "Te 5p": {"electrons_per_atom": 4.5, "centre_eV": -4.86, "lower_mark_eV": -5.6, "upper_mark_eV": -3.3}}, "states_at_the_fermi_level_per_eV_per_atom": 0.74, "mean_states_per_eV_per_atom_in_ranges_from_the_fermi_level": {"−1.5 to 0 eV": 0.6, "−0.3 to 0 eV": 0.81, "0 to 0.3 eV": 0.66, "0 to 1.5 eV": 0.71}, "shares_at_the_fermi_level_percent": {"Sc 3d": 83, "Si 3p": 5, "Te 5p": 1, "the rest": 11}, "states_at_the_fermi_level_per_eV_per_atom_of_its_element": {"Sc 3d": 0.99, "Si 3p": 0.16, "Te 5s": 0.011, "Te 5p": 0.041}}, "ground_state": {"method": "r²SCAN", "program": "our DFT code", "energy_above_hull_meV_per_atom": 46, "magnetic_order": "ferromagnetic"}, "notes_on_the_results": {"notes": ["Within 1.5 eV of the Fermi level the density of states, per eV and atom and averaged over about 0.1 eV, is highest (1.10) at −0.45 eV. It stays above half of that from −0.83 to +1.18 eV. Within 1.5 eV of the Fermi level it is lowest (0.15) at −1.30 eV."]}, "run_times": {"this_property": ["Our DFT code, r²SCAN single point with density of states (16 atoms, 6×6×6 k-mesh, 11×11×11 k-mesh for the density of states, spin-polarised): 65 s on 16 vCPUs (AMD EPYC)."]}}